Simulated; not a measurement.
{"formula": "Na4Al3Si3O12", "space_group": "P-43n", "property": "Bader charges", "method": {"name": "r²SCAN, with Bader's analysis of the density", "program": "our DFT code", "known_error": "In our tests on over 100 crystals, our DFT code's and VASP's mean charges of an element differed by 0.01 e in the median, and by about 0.3 e at most, in perchlorates, where our DFT code's match a calculation with all the electrons."}, "notes": ["A Bader charge is not an oxidation state: in a salt it's usually smaller, and in an alloy it also counts how the atoms share the space.", "Our own script averages the atoms' charges, and gives any maximum of the density on a bond between two like atoms of a non-metal or metalloid to those atoms.", "The remaining notes are on the crystal's structure and ground state.", "r²SCAN can choose the wrong magnetic order, or give one to a crystal that really has none."], "caution": "The crystal's structure or ground state is in some doubt; see the notes after the results.", "values": {"mean_charges_e": {"Na": 0.86, "Al": 2.58, "Si": 3.33, "O": -1.72}, "mean_basin_volumes_Å3": {"Na": 11.9, "Al": 3.5, "Si": 2.8, "O": 20.3}, "electrons_outside_the_atoms_per_formula_unit": 0.6}, "structure": {"cell": {"a": 8.865}, "sites": [["Na", "8e", 0.176, 0.176, 0.176], ["Al", "6c", 0.25, 0.5, 0], ["Si", "6d", 0.25, 0, 0.5], ["O", "24i", 0.0647, 0.3615, 0.6488]], "relaxed_in": "r²SCAN", "starting_structure": "a calculated one from the Materials Project"}, "ground_state": {"method": "r²SCAN", "program": "our DFT code", "energy_above_hull_meV_per_atom": 26, "magnetic_order": "ferromagnetic", "kind_of_order_is_decided_in_this_method": false}, "notes_on_the_results": {"notes": ["The density has maxima away from the nuclei, whose 0.60 electrons per formula unit belong to no atom.", "The basins leave out 11% of the cell, where the density is under 0.001 electrons per bohr³ or belongs to no atom.", "The remaining notes are on the crystal's structure and ground state.", "The magnetic order is undecided, since a rougher run with opposed spins, which are slight within the atomic spheres, ended near or below parallel spins and wasn't followed up.", "In r²SCAN, a gap as narrow as this crystal's is often half the real one, or less."]}, "run_times": {"this_property": ["Our DFT code, r²SCAN single point with Bader charges (44 atoms, 128 k-points, spin-polarised): 81 s on 16 vCPUs (AMD EPYC)."]}}